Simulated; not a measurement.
{"formula": "La2Ag2Al3", "space_group": "Cmcm", "property": "plasma frequency and Fermi velocity", "method": {"name": "r²SCAN", "program": "The DFT code and BoltzTraP2 26.3.1", "known_error": "In our tests on 28 metals, its plasma frequencies missed the measured ones by 13% in the median and were mostly too high, most of all in the magnets Fe and FeSn, at 1.7 and 2.6 times the measured."}, "notes": ["BoltzTraP2 interpolated the bands from 792 irreducible k-points. The sums over the Fermi surface are at 300 K, without spin–orbit coupling. The plasma frequency is Drude's, unscreened. All electrons are taken to have one mean free path λ, which isn't calculated. Correlations that make electrons heavier are left out.", "These are the figures of the magnetic order that is given, and can change much with that order."], "caution": "The crystal's structure or ground state is in some doubt; see the notes after the results.", "structure": {"cell": {"a": 4.555, "b": 19.44, "c": 7.475}, "sites": [["La", "4c", 0, 0.0568, 0.25], ["La", "4c", 0, 0.8418, 0.25], ["Ag", "8f", 0, 0.311, 0.5566], ["Al", "4c", 0, 0.2247, 0.25], ["Al", "8f", 0, 0.4414, 0.0767]], "relaxed_in": "r²SCAN", "starting_structure": "a calculated one from the Alexandria database"}, "values": {"plasma_frequency_eV": 2.39, "rms_fermi_velocity_1e5_m_per_s": 2.75, "resistivity_times_mean_free_path_1e-16_ohm_m2": 25.8, "lowest_plasma_frequency_eV": 1.94, "highest_plasma_frequency_eV": 2.74, "resistivity_times_mean_free_path_along_best_axis_1e-16_ohm_m2": 21.6, "resistivity_times_mean_free_path_along_worst_axis_1e-16_ohm_m2": 33.8, "spin_polarisation_of_current_percent": 0}, "ground_state": {"method": "r²SCAN", "program": "dft", "energy_above_hull_meV_per_atom": 81, "magnetic_order": "ferromagnetic", "kind_of_order_is_decided_in_this_method": false}, "notes_on_the_results": {"notes": ["The plasma frequency is 2.74 eV along a, 2.44 along c and 1.94 along b, with a root mean square of 2.39.", "The resistivity times λ is 21.6 × 10⁻¹⁶ Ω m² along a, 24.8 along c and 33.8 along b, with a harmonic mean of 25.8.", "The mean plasma frequency is 1.69 eV for the majority spin and 1.69 eV for the minority spin, which add in squares. In these sums the two spins have 0.43 and 0.26 states per eV and atom, with root-mean-square velocities of 2.46 and 3.16 × 10⁵ m/s. With one relaxation time, the current's spin polarisation is 0%.", "The remaining notes are on the crystal's structure and ground state.", "The magnetic order is undecided, since the lowest states are too close to rank with confidence. DFT often gives a metal weak moments that the real one lacks, so this one's may not be real."]}, "run_times": {"this_property": ["r²SCAN single point with band energies, 8 runs (14 atoms, 360 k-points, spin-polarised): from 54 s (bands at 51 k-points) to 3.4 min (bands at 136 k-points) on 16 vCPUs, summing to 15 min.", "BoltzTraP2, band interpolation and Boltzmann transport, 4 runs (14 atoms, 17 bands): from 5 s (51 irreducible k-points) to 10 s (792 irreducible k-points) on 4 vCPUs (AMD EPYC), summing to 25 s.", "Together these used 4.0 vCPU-hours."]}}